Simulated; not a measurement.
{"formula": "TlZnRuCl6", "space_group": "P312", "property": "magnetic ground state among collinear orders", "method": {"name": "r²SCAN+rVV10", "program": "dft", "known_error": "On insulators without a U in our tests, it told rightly whether a magnet has a net moment or is an antiferromagnet in 124 of 135, missed measured ordered moments by 0.4 μB on average, and gave an order to 9 of 22 that really have none. Its competing phases and elements may have used any of our builds. Put on one zero, their energies agreed within 0.13 meV per atom in nine of ten, but about one magnetic run in fifty ended in another state."}, "notes": ["The moments are spins alone, and a site's is that within a sphere whose radius is about 0.4 of its atom's shortest bond. That holds only a third to three quarters of a 4d or 5d ion's spin.", "The values with spin–orbit coupling rest on a further run, with no atom moved and the spins started along c. All the others leave it out.", "Without a U, the gap in r²SCAN+rVV10 of a compound with moments on an open d shell can be several times too narrow.", "The magnetic orders were compared without spin–orbit coupling, which is strong on Ru, and can change which is lowest."], "caution": "Some of these results are doubtful; see the notes after them.", "structure": {"cell": {"a": 6.238, "c": 6.991}, "sites": [["Tl", "1a", 0, 0, 0], ["Zn", "1d", "1/3", "2/3", 0.5], ["Ru", "1f", "2/3", "1/3", 0.5], ["Cl", "6l", 0.3733, 0.0105, 0.3044]], "relaxed_in": "r²SCAN+rVV10", "starting_structure": "a calculated one from the Alexandria database"}, "values": {"magnetic_order": "antiferromagnetic", "kind_of_order_is_decided_in_this_method": false, "net_moment_μB_per_formula_unit": 0.0, "site_moments_μB": {"Ru": [0.7, -0.7], "Cl": [0.04, -0.04, 0.0]}, "with_spin_orbit": {"sizes_of_spin_moments_μB": {"Ru": 0.7}}, "without_it_on_the_same_k_points": {"sizes_of_spin_moments_μB": {"Ru": 0.7}}, "list_of_orders_from_another_structure_or_filling": [{"order": "the ground state's order (spins opposed in none of the Ru–Ru pairs at 6.23 Å and all at 6.99 Å)", "energy_meV_per_magnetic_atom": -0.5}, {"order": "parallel spins", "energy_meV_per_magnetic_atom": 0}, {"order": "spins opposed in half of the Ru–Ru pairs at 6.23 Å and none at 6.99 Å", "energy_meV_per_magnetic_atom": 0.5}, {"order": "spins opposed in all of the Ru–Ru pairs at 6.23 Å and all at 6.99 Å", "energy_meV_per_magnetic_atom": 2.5}]}, "ground_state": {"method": "r²SCAN+rVV10", "program": "dft", "energy_above_hull_meV_per_atom": 52}, "notes_on_the_results": {"notes": ["By their coarse meshes of k-points, the list's energies can be several meV off.", "The runs in the list of orders had another structure, spin state or filling of the orbitals than the ground state, so their energies don't measure the coupling of its spins.", "The magnetic order is undecided, since the lowest states are too close to rank with confidence. One of them has a net moment of 1.0 μB per formula unit, and the values are for another. Spins are parallel out to 6.24 Å, and opposed in all of the Ru–Ru pairs at 6.99 Å and in all at 9.37 Å. The spins form alternating (001) layers, 7.0 Å apart. With its spins parallel, the net moment is 1.00 μB per formula unit, which counts the spin outside the spheres too.", "This is the lowest state found from 13 collinear starts. The list's distances and energies, per Ru, are from rougher runs with fewer k-points, on one structure close to the final one. With the two compared states relaxed and with the full k-points, this state lies 0.5 meV per Ru below parallel spins. In the rougher runs, an opposed order at +0.5 meV per Ru has a gap in r²SCAN+rVV10 that is 0.14 eV wider than parallel spins'. The list leaves out further states, from +2.8 up.", "Parallel spins gain 102 meV per Ru on leaving the crystal's symmetry, under which the electrons share a degenerate level's orbitals equally. That comes from filling some of those orbitals rather than others, together with the distortion, and mostly from the filling if the atoms hardly move. The comparison of the orders allows for it.", "A distortion to a lower symmetry strains the crystal by up to 0.8% and shifts atoms by up to 0.03 Å, which is averaged out in the structure that is given. Before that averaging, Ru has 6 Cl (2 at 2.34 and 4 at 2.38 Å)."]}}